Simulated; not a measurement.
{"formula": "Rb2BO3", "space_group": "P6_3/mmc", "property": "magnetic ground state among collinear orders", "method": {"name": "r²SCAN", "program": "dft", "known_error": "On insulators without a U in our tests, it told rightly whether a magnet has a net moment or is an antiferromagnet in 124 of 135, missed measured ordered moments by 0.4 μB on average, and gave an order to 9 of 22 that really have none. Its competing phases and elements may have used any of our builds. Put on one zero, their energies agreed within 0.13 meV per atom in nine of ten, but about one magnetic run in fifty ended in another state."}, "notes": ["The moments are spins alone, and a site's is that within a sphere whose radius is about 0.4 of its atom's shortest bond."], "caution": "Some of these results are doubtful; see the notes after them.", "structure": {"cell": {"a": 6.158, "c": 7.144}, "sites": [["Rb", "2a", 0, 0, 0], ["Rb", "2c", "1/3", "2/3", 0.25], ["B", "2d", "1/3", "2/3", 0.75], ["O", "6h", 0.7941, 0.5882, 0.25]], "relaxed_in": "r²SCAN", "starting_structure": "a calculated one from the Alexandria database"}, "values": {"magnetic_order": "antiferromagnetic", "kind_of_order_is_decided_in_this_method": false, "net_moment_μB_per_formula_unit": 0.0, "site_moments_μB": {"O": [0.22, -0.22]}, "list_of_orders": [{"order": "the ground state's order (spins opposed in 2/3 of the O–O pairs at 3.80 Å and 2/3 at 4.19 Å)", "energy_meV_per_magnetic_atom": -0.5}, {"order": "spins opposed in 2/3 of the O–O pairs at 3.80 Å and 1/3 at 4.19 Å", "energy_meV_per_magnetic_atom": -0.5}, {"order": "spins opposed in none of the O–O pairs at 3.80 Å and all at 4.19 Å", "energy_meV_per_magnetic_atom": -0.1}, {"order": "spins opposed in none of the O–O pairs at 3.80 Å and half at 4.19 Å", "energy_meV_per_magnetic_atom": 0.0}, {"order": "parallel spins", "energy_meV_per_magnetic_atom": 0}]}, "ground_state": {"method": "r²SCAN", "program": "dft", "energy_above_hull_meV_per_atom": 54}, "notes_on_the_results": {"notes": ["By their coarse meshes of k-points, the list's energies can be several meV off.", "The magnetic order is undecided, since the lowest states are too close to rank with confidence. One of them has a net moment of 1.0 μB per formula unit, and the values are for another. Spins are parallel out to 2.35 Å, and opposed in 2/3 of the O–O pairs at 3.80 Å and in 2/3 at 4.19 Å.", "This is the lowest state found from 14 collinear starts. The list's distances and energies, per O, are from rougher runs with fewer k-points, on the structure relaxed from parallel spins. With the full k-points, and relaxed only where that promised a gain, this state lies 0.5 meV per O below parallel spins. Relaxing this order promised next to no gain, so its structure is the one to which the parallel start relaxed. The gap depends on the order: in r²SCAN and on the same k-points, another state, with a net moment of 1.0 μB per formula unit, has a gap that is 0.06 eV narrower. In the rougher runs, an opposed order at −0.1 meV per O has a gap in r²SCAN that is 0.13 eV wider than parallel spins'. The list leaves out the state without moments, which lies at +117.", "Where a spin is spread over several atoms, as here, the gap in r²SCAN was typically about half of HSE06's in our tests."]}}